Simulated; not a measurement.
{"formula": "Au5As", "space_group": "Amm2", "property": "relaxed structure and formation energy", "method": {"name": "r²SCAN", "program": "our DFT code", "known_error": "On alloys and other crystals with few anions or none in our tests, it missed measured formation enthalpies by 0.05 eV per atom and volumes by 1.5% on average. Its competing phases and elements may have used any of our builds. Put on one zero, their energies agreed within 0.13 meV per atom in nine of ten, but about one magnetic run in fifty ended in another state."}, "notes": ["A learned potential took the relaxation's first steps, and DFT finished it. No distortion of lower symmetry was looked for, except any that an order of spins or orbitals brings, so the crystal may be unstable against one.", "The values with spin–orbit coupling rest on a further run, with no atom moved. All the others leave it out.", "The hull is built from a list of measured and predicted phases of these elements, in the same method. Most of those were relaxed by a learned potential and then loosely by DFT, which in a few left the potential's cell as it was.", "In our tests the cohesive energies of 22 transition metals missed by 0.4 eV per atom on average, and a compound carries its elements' errors in proportion.", "The states at the Fermi level are averaged over about 0.1 eV.", "A label such as Au1 counts that element's sites, in the structure's order.", "The formation energy is relative to fcc Au and black As (not its usual form).", "Our list of phases has no other structure of this formula, so none was compared."], "structure": {"cell": {"a": 4.877, "b": 2.869, "c": 15.298}, "sites": [["Au", "2a", 0, 0, 0], ["Au", "2a", 0, 0, 0.3345], ["Au", "2a", 0, 0, 0.6675], ["Au", "2b", 0.5, 0, 0.1068], ["Au", "2b", 0.5, 0, 0.4412], ["As", "2b", 0.5, 0, 0.7678]], "relaxed_in": "r²SCAN", "before_relaxation": {"source": "a calculated one from the Alexandria database", "space_group": "Amm2", "cell": {"a": 4.901, "b": 2.943, "c": 15.21}, "sites": [["Au", "2a", 0, 0, 0], ["Au", "2a", 0, 0, 0.3326], ["Au", "2a", 0, 0, 0.6659], ["Au", "2b", 0.5, 0, 0.1146], ["Au", "2b", 0.5, 0, 0.4466], ["As", "2b", 0.5, 0, 0.7788]]}}, "values": {"formation_energy_eV_per_atom": 0.133, "energy_above_hull_meV_per_atom": 147, "cohesive_energy_eV_per_atom": 3.2, "band_gap_eV": 0.0, "states_at_fermi_level_per_eV_per_atom": 0.25, "unenhanced_sommerfeld_coefficient_mJ_per_K2_per_mol_of_atoms": 0.6, "density_g_per_cm3": 16.44, "volume_Å3_per_atom": 17.84, "magnetic_order": "none", "formation_energy_with_spin_orbit_eV_per_atom": 0.14, "band_gap_with_spin_orbit_eV": 0.0, "states_at_fermi_level_with_spin_orbit_per_eV_per_atom": 0.27, "dimensions_of_bonding": 3, "is_polar": true, "nearest_neighbours_Å": {"Au–As": 2.85, "Au–Au": 2.87}, "neighbours": {"Au1": "12 Au at 2.87 to 2.97 Å [anticuboctahedron]", "Au2": "8 Au (2 at 2.87, 2 at 2.91 and 4 at 2.93 Å) and 4 As at 3.01 Å", "Au3": "10 Au at 2.87 to 2.98 Å and 2 As at 2.88 Å", "Au4": "2 As at 2.85 Å and 10 Au at 2.87 to 2.98 Å", "Au5": "10 Au at 2.87 to 2.97 Å and 2 As at 3.02 Å", "As": "10 Au at 2.85 to 3.02 Å and 2 As at 2.87 Å"}, "lowest_mixture_of_other_formulas": [{"formula": "Au", "share_of_atoms": 0.722}, {"formula": "Au2As3", "space_group": "C2/m", "share_of_atoms": 0.278, "formation_energy_eV_per_atom": -0.048, "structure_is_by_analogy": true}], "energy_above_that_mixture_meV_per_atom": 147}, "repeats": [{"of": "relaxation and ground state", "report": ["VASP relaxed Au₅As again in r²SCAN, from our DFT code's structure but with its own starting spins, with VASP's own PAW files and energies of the elements. Our DFT code's values are in brackets.", "It has space group Amm2, with a = 4.891 Å (4.877 Å), b = 2.879 Å (2.869 Å), c = 15.195 Å (15.298 Å), and no atom shifted by more than 0.026 Å within the cell.", "Formation energy: 0.133 eV per atom (0.133).", "Volume: 17.83 Å³ per atom (17.84).", "Gap: 0.00 eV (0.00)."], "run_times": {"this_calculation": ["The learned potential PET-OMat, finite-difference Hessian to precondition DFT's relaxation, 2 runs (6 atoms): 7 s each on 4 vCPUs (AMD EPYC)."]}}], "notes_on_the_results": {"notes": ["Through its 4 As, Au2 shares edges with 10 Au, and corners with 16 Au (Au–As–Au 86 to 150°). Through its 2 As, Au3 shares edges with 2 Au, and corners with 14 Au (Au–As–Au 63 to 150°). Through their 2 As, Au4 and Au5 each share edges with 3 Au, and corners with 12 Au (Au–As–Au 57 to 178°).", "No lower state came from starting with parallel or opposed spins."]}, "run_times": {"relaxation_and_ground_state": ["The learned potential PET-MAD, first guess at the structure, which DFT may not use (6 atoms): 7 s on 4 vCPUs (AMD EPYC).", "Our DFT code, r²SCAN single point, 10 runs: from 14 s (6 atoms, 135 k-points, spin-polarised) to 47 s (12 atoms, 168 k-points, spin-polarised, light settings) on 4 vCPUs (Intel Xeon), summing to 4.5 min.", "Our DFT code, r²SCAN single point, 2 runs (12 atoms, spin-polarised, light settings): 20 s (192 k-points) and 27 s (168 k-points) on 16 vCPUs (Intel Xeon).", "Our DFT code, r²SCAN relaxation (6 atoms, 360 k-points, 7 steps): 42 s on 4 vCPUs (Intel Xeon).", "Our DFT code, r²SCAN single point with band energies (6 atoms, 450 k-points, bands at 373 k-points): 10 s on 16 vCPUs (Intel Xeon).", "Our DFT code, r²SCAN single point with density of states (6 atoms, 200 k-points, 1,600-point k-mesh for the density of states): 47 s on 4 vCPUs (Intel Xeon).", "Our DFT code, r²SCAN+SOC single point with density of states (6 atoms, 200 k-points, 1,600-point k-mesh for the density of states): 24 s on 16 vCPUs (Intel Xeon).", "Together these used 46 vCPU-minutes."]}}